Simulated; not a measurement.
{"formula": "BiCuOSe", "space_group": "P4/nmm", "property": "refractive index and optical absorption", "method": {"name": "r²SCAN by independent particles, moved to HSE06's gap, without excitons, local fields, phonons or spin–orbit coupling", "program": "dft", "known_error": "In our test on PbTe, whose gap spin–orbit coupling nearly closes, this method falsely made it a solar cell of 28% efficiency."}, "notes": ["If p, d or f levels of Bi form a band edge, spin–orbit coupling mixes them, which can shrink the spread between polarisations.", "The onsets share the error of HSE06's gap. In our tests on 56 compounds of Tl, Pb or Bi, HSE06 without spin–orbit coupling missed the measured gap by 0.5 eV on average, and was usually too wide.", "The remaining notes are on the crystal's structure and ground state.", "The ground state's two gaps alone don't show whether spin–orbit coupling has inverted the bands.", "r²SCAN puts Cu's and Ag's filled d levels too high, so such a compound's gap is typically 0.6 to 1.1 eV too narrow, and can close.", "With spin–orbit coupling a gap in r²SCAN is usually too narrow, unless the bands are inverted, so it needn't be nearer the real one than the gap without."], "caution": "Some of these results are doubtful; see the notes after them.", "structure": {"origin_choice": 2, "cell": {"a": 3.917, "c": 9.035}, "sites": [["Bi", "2c", 0.25, 0.25, 0.3612], ["Cu", "2a", 0.75, 0.25, 0], ["O", "2b", 0.75, 0.25, 0.5], ["Se", "2c", 0.25, 0.25, 0.8276]], "relaxed_in": "r²SCAN", "starting_structure": "a calculated one from the Materials Project"}, "values": {"refractive_index_at_long_wavelengths": 3.32, "electronic_permittivity": 11.0, "refractive_index_at_589_nm": 4.22, "refractive_index_at_589_nm_by_polarisation": {"across c": 4.2, "along c": 4.27}, "birefringence_at_long_wavelengths": 0.151, "birefringence_at_589_nm": 0.065, "abbe_number": null, "onset_of_direct_absorption_at_1_per_μm_eV": 1.27, "onset_above_band_gap_eV": 0.14, "onset_of_direct_absorption_at_10_per_μm_eV": 2.12, "direct_absorption_at_589_nm_per_μm": 8.8, "efficiency_of_an_ideal_solar_cell_0.5_μm_thick_by_direct_absorption_percent": 27.9}, "measured": ["The measured optical gap is 0.8 eV, at room temperature, by diffuse reflectance, on a powder, taken here to be of the form with space group P4/nmm (Berardan et al., Materials, 2015).", "A measured optical gap includes the effect of vibrations, which usually narrow it, by as much as 1 eV in the widest gaps. The exciton's binding lowers it too, and only some calculations include that. It can lie above a calculated one where the gap is indirect or forbidden, or where it is read from a Tauc plot, which depends on the kind of transition that is assumed."], "ground_state": {"method": "r²SCAN", "program": "dft", "energy_above_hull_meV_per_atom": 0, "magnetic_order": "none"}, "notes_on_the_results": {"notes": ["Spin–orbit coupling takes much of HSE06's least direct gap, so this spectrum, which lacks it, may be far from the real one.", "Every transition is moved up by 0.60 eV, which makes the least direct gap 1.24 eV, as in HSE06. The band gap in HSE06 is 1.13 eV, and without phonons nothing is absorbed between the two.", "The transition across r²SCAN's least direct gap, at Z, is allowed: its Kane energy 2|p|²/m is 1.7 eV, as a mean over polarisations (2.6 across c and 0.00 along c). That is summed over the 2 transitions within about 0.03 eV of the lowest.", "Some polarisation reaches 1 per μm at 1.26 eV, and at 1.73 eV all of them do, a spread of 0.48 eV. By axis, it is first reached at 1.26 eV across c and 1.73 eV along c.", "Up to 8 eV, the mean ε₂, smoothed, has 6 peaks, of which the lowest in energy and the most prominent are 11 at 2.6 eV, 11 at 3.4 eV, 11 at 5.6 eV and 11 at 6.2 eV.", "Light of 589 nm lies above the direct gap, so the index there is the real part of a complex one, which we haven't tested and which can change fast with the wavelength. The mean index rises by 0.1216 from 656 to 486 nm, for an Abbe number of 26.5, which doesn't count, since the crystal absorbs at or near those wavelengths.", "Sunlight (AM1.5G) offers 43.2 mA/cm² above the band gap of 1.13 eV, of which a film 500 nm thick on a mirror, with no reflection at its front, absorbs 36.2. With only the radiative loss of a perfect absorber with that gap, a film's efficiency would be 27.9%.", "Spin–orbit coupling, which is left out, narrows the least direct gap by 0.52 eV, and may move the onsets by as much. The absorption at 589 nm could then be much stronger. A solar cell's efficiency could be far from this one."]}, "run_times": {"this_property": ["HSE06 single point with band energies (8 atoms, 147 k-points, bands at 6 k-points): 51 s on 16 vCPUs (AMD EPYC).", "r²SCAN single point with independent-particle optics, 2 runs (8 atoms, 256 k-points): 10 s (1 k-point for the optics, 12 empty bands) and 2.4 min (29 empty bands) on 4 vCPUs (AMD EPYC).", "Together these used 24 vCPU-minutes."]}}